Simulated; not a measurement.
{"material": "monolayer PtTe₂ on Al(111)", "family": "contacts to monolayer semiconductors", "design": {"channel": "1T-PtTe2", "contact": "Al", "face": null}, "system": "monolayer PtTe₂ on Al(111)", "channel": "PtTe₂", "contact": "Al", "contact_structure": "fcc", "contact_face": "(111)", "method": "One unstrained sheet on a slab of the contact, relaxed in r²SCAN+rVV10 by our DFT code, with 0.1 eV of Gaussian smearing, from a structure that the learned potential PET-MAD had chosen and relaxed. The Fermi level and the electrostatic potential are from r²SCAN+rVV10 single points in our DFT code. The work of separation is from r²SCAN+rVV10 single points on the whole and its two parts, in our DFT code. The free sheet's HSE06 band edges, from our DFT code, with corrections for spin–orbit coupling and the k-mesh from r²SCAN+rVV10 in VASP 6.6.1 (our patched build), are placed by the electrostatic potential at the sheet's innermost atoms. The values are the cells' weighted mean. The sheet can shift the work function even of this contact's underside, so that is taken from a single point on each bare slab, with the contact's atoms left in place, in r²SCAN+rVV10 in our DFT code. The change in the vacuum level is counted from that bare underside too, so it includes any change that the sheet makes by moving the contact's top atoms.", "check_against_measurements": {"summary": "Against published spectra of 18 monolayers on clean conductors (such as those of Bruix et al.), hole barriers were 0.20 eV off (root mean square, and 0.64 at worst), and the change from one channel to another 0.13 eV off, while three monolayer transistors' electron barriers (Xing et al. and Liu et al.) were 0.16 to 0.63 eV under the calculated ones. The change from one contact to another is much less sure: in those spectra it was 0.23 eV off, no better than predicting no change (0.20), and in devices, mostly of thicker flakes that were calculated as one sheet, it was 0.34 eV off against 0.42, a gain that rests on one laboratory's series, with only 5 of 14 large calculated changes measured at half their size or more. One more measured contact gave no result, as its relaxation didn't settle. A later comparison, with one spectrum each of MoSSe, WSSe, PtTe₂, phosphorene, arsenene and PbI₂ (such as that of Sakano et al.), was worse: their hole barriers were 0.38 eV off (0.73 for phosphorene), and a change of channel 0.41 eV, against 0.73 for predicting none. Beyond those, only the dichalcogenides of Mo and W, PtSe₂, InSe and GaSe were compared. The other properties, the metallic compounds and most of the other contacts weren't.", "properties": {"electron barrier": {"bar": "missed, with an error of 0.23 eV in a change of contact in spectra, against 0.20 for predicting no change, though it met the bar in devices and, over all the spectra, for a change of channel", "least_change_taken_as_resolved": "0.45 eV"}, "hole barrier": {"bar": "missed, with an error of 0.23 eV in a change of contact in spectra, against 0.20 for predicting no change, though it met the bar in devices and, over all the spectra, for a change of channel", "least_change_taken_as_resolved": "0.45 eV"}}, "failed": {"a barrier's change between two contacts, against spectra": "an error in a change of 0.23 eV, against a bar of 0.40 and 0.20 for predicting no change, though it beat that against devices"}}, "limits": "This is an ideal, clean and static contact to an undoped sheet, unlike a metal that is evaporated straight onto one. The free sheet's edges are moved rigidly, which leaves out the contact's screening of the gap and the mixing of their states. Barriers read from transistors can be far lower. Only pure Fe, Co and Ni have spin, and no charge density wave is looked for, though a contact's free top layer can relax into one. A thin slab's work function and the change in its vacuum level swing with its thickness, and the sheet can settle differently on each slab. Here the two slabs' changes are 0.17 eV apart (4.1% of the work function).", "definitions": "The electron barrier is the sheet's conduction edge less the Fermi level, and the hole barrier the Fermi level less its valence edge. The spacing is between the two facing planes of atoms. The work of separation parts the two without letting either relax.", "free_sheet": {"structure": "1T", "lattice_A": [3.959, 3.959], "ionisation_energy_eV": 4.578, "electron_affinity_eV": 3.926}, "values": {"electron_barrier_eV": null, "hole_barrier_eV": null, "work_function_of_slab_underside_eV": 4.113, "vacuum_level_change_on_adding_sheet_eV": 0.391, "rigid_work_of_separation_J_per_m2": 0.758, "spacing_between_outer_planes_A": 2.686}, "cells": [{"contact_thickness": "4 planes", "contact_strains": [0.0299, 0.0299], "area_A2": 95.0, "weight": 0.5, "values": {"electron_barrier_eV": null, "hole_barrier_eV": null, "work_function_of_slab_underside_eV": 4.019, "vacuum_level_change_on_adding_sheet_eV": 0.476, "rigid_work_of_separation_J_per_m2": 0.743, "spacing_between_outer_planes_A": 2.729}, "largest_force_eV_per_A": 0.014, "structure_from_learned_potential": {"cell_A": [[-1.979, 10.285, 0.0], [-7.917, -6.856, 0.0], [0.0, 0.0, 26.442]], "symbols": ["Te", "Pt", "Te", "Te", "Pt", "Te", "Te", "Pt", "Te", "Te", "Pt", "Te", "Te", "Pt", "Te", "Te", "Pt", "Te", "Te", "Pt", "Te", "Al", "Al", "Al", "Al", "Al", "Al", "Al", "Al", "Al", "Al", "Al", "Al", "Al", "Al", "Al", "Al", "Al", "Al", "Al", "Al", "Al", "Al", "Al", "Al", "Al", "Al", "Al", "Al", "Al", "Al", "Al", "Al", "Al", "Al", "Al", "Al", "Al", "Al", "Al", "Al", "Al", "Al", "Al", "Al", "Al", "Al", "Al", "Al", "Al", "Al", "Al", "Al"], "positions_A": [[-11.738, 1.631, 19.312], [-11.733, 3.957, 17.963], [-9.753, 2.853, 16.546], [-13.776, 5.094, 19.305], [-13.729, 7.405, 17.862], [-11.706, 6.23, 16.542], [-9.757, 5.106, 19.442], [-9.764, 7.392, 17.96], [-7.804, 6.232, 16.543], [-11.774, 8.557, 19.311], [-11.74, 10.802, 17.865], [-9.774, 9.64, 16.381], [-5.756, 5.13, 19.311], [-5.781, 7.398, 17.863], [-3.815, 6.247, 16.245], [-7.759, 8.594, 19.303], [-7.778, 10.821, 17.786], [-5.753, 9.679, 16.384], [-9.715, 11.916, 19.306], [-9.753, 14.255, 17.964], [-7.8, 13.141, 16.385], [-0.002, 0.025, 13.822], [-1.205, 2.634, 13.82], [-2.881, 0.304, 13.793], [-4.584, -2.087, 13.78], [-6.262, -4.484, 13.82], [-2.424, 5.239, 13.787], [-4.126, 2.886, 13.78], [-5.79, 0.531, 13.727], [-7.437, -1.871, 13.792], [-3.629, 7.951, 13.789], [-5.378, 5.554, 13.788], [-7.047, 3.165, 13.791], [-8.66, 0.799, 13.785], [-8.526, 2.461, 11.52], [-7.765, -5.186, 11.52], [-1.522, -0.703, 11.52], [-5.177, 7.208, 11.52], [-6.851, 4.835, 11.52], [-1.066, 4.307, 11.52], [-2.741, 1.934, 11.52], [-4.415, -0.44, 11.52], [-6.09, -2.813, 11.52], [-2.284, 6.944, 11.52], [-3.959, 4.571, 11.52], [-5.633, 2.198, 11.52], [-7.308, -0.176, 11.52], [-7.156, 1.494, 9.277], [-8.374, 4.132, 9.277], [-2.132, 8.615, 9.277], [-3.806, 6.241, 9.277], [-5.481, 3.868, 9.277], [-7.613, -3.516, 9.277], [-1.37, 0.967, 9.277], [-3.045, -1.406, 9.277], [-4.72, -3.78, 9.277], [-8.831, -0.879, 9.277], [-2.588, 3.604, 9.277], [-4.263, 1.231, 9.277], [-5.938, -1.143, 9.277], [-5.786, 0.527, 7.0], [-7.004, 3.164, 7.0], [-8.678, 0.791, 7.0], [-2.436, 5.274, 7.0], [-4.111, 2.901, 7.0], [-6.242, -4.483, 7.0], [0.0, 0.0, 7.0], [-3.654, 7.911, 7.0], [-5.329, 5.538, 7.0], [-7.46, -1.846, 7.0], [-1.218, 2.637, 7.0], [-2.893, 0.264, 7.0], [-4.568, -2.11, 7.0]]}, "structure_after_dft": {"cell_A": [[-1.979, 10.285, 0.0], [-7.917, -6.856, 0.0], [0.0, 0.0, 26.442]], "symbols": ["Te", "Pt", "Te", "Te", "Pt", "Te", "Te", "Pt", "Te", "Te", "Pt", "Te", "Te", "Pt", "Te", "Te", "Pt", "Te", "Te", "Pt", "Te", "Al", "Al", "Al", "Al", "Al", "Al", "Al", "Al", "Al", "Al", "Al", "Al", "Al", "Al", "Al", "Al", "Al", "Al", "Al", "Al", "Al", "Al", "Al", "Al", "Al", "Al", "Al", "Al", "Al", "Al", "Al", "Al", "Al", "Al", "Al", "Al", "Al", "Al", "Al", "Al", "Al", "Al", "Al", "Al", "Al", "Al", "Al", "Al", "Al", "Al", "Al", "Al"], "positions_A": [[-11.746, 1.635, 19.332], [-11.738, 3.951, 17.986], [-9.763, 2.838, 16.573], [-13.754, 5.092, 19.336], [-13.731, 7.39, 17.914], [-11.72, 6.224, 16.571], [-9.766, 5.096, 19.426], [-9.77, 7.377, 17.987], [-7.81, 6.225, 16.576], [-11.772, 8.542, 19.332], [-11.747, 10.799, 17.915], [-9.762, 9.64, 16.468], [-5.776, 5.111, 19.334], [-5.796, 7.384, 17.914], [-3.828, 6.239, 16.38], [-7.773, 8.552, 19.337], [-7.786, 10.809, 17.889], [-5.786, 9.682, 16.467], [-9.747, 11.926, 19.338], [-9.766, 14.243, 17.99], [-7.811, 13.107, 16.472], [0.002, 0.008, 13.813], [-1.212, 2.632, 13.812], [-2.88, 0.28, 13.779], [-4.566, -2.107, 13.754], [-6.25, -4.486, 13.814], [-2.424, 5.259, 13.759], [-4.115, 2.901, 13.753], [-5.787, 0.528, 13.717], [-7.453, -1.866, 13.78], [-3.647, 7.93, 13.76], [-5.35, 5.534, 13.761], [-7.025, 3.168, 13.78], [-8.677, 0.788, 13.755], [-8.526, 2.461, 11.502], [-7.765, -5.186, 11.502], [-1.522, -0.703, 11.502], [-5.177, 7.208, 11.502], [-6.851, 4.835, 11.502], [-1.066, 4.307, 11.502], [-2.741, 1.934, 11.502], [-4.415, -0.44, 11.502], [-6.09, -2.813, 11.502], [-2.284, 6.944, 11.502], [-3.959, 4.571, 11.502], [-5.633, 2.198, 11.502], [-7.308, -0.176, 11.502], [-7.156, 1.494, 9.246], [-8.374, 4.132, 9.246], [-2.132, 8.615, 9.246], [-3.806, 6.241, 9.246], [-5.481, 3.868, 9.246], [-7.613, -3.516, 9.246], [-1.37, 0.967, 9.246], [-3.045, -1.406, 9.246], [-4.72, -3.78, 9.246], [-8.831, -0.879, 9.246], [-2.588, 3.604, 9.246], [-4.263, 1.231, 9.246], [-5.938, -1.143, 9.246], [-5.786, 0.527, 6.984], [-7.004, 3.164, 6.984], [-8.678, 0.791, 6.984], [-2.436, 5.274, 6.984], [-4.111, 2.901, 6.984], [-6.242, -4.483, 6.984], [0.0, 0.0, 6.984], [-3.654, 7.911, 6.984], [-5.329, 5.538, 6.984], [-7.46, -1.846, 6.984], [-1.218, 2.637, 6.984], [-2.893, 0.264, 6.984], [-4.568, -2.11, 6.984]]}}, {"contact_thickness": "5 planes", "contact_strains": [0.0299, 0.0299], "area_A2": 95.0, "weight": 0.5, "values": {"electron_barrier_eV": null, "hole_barrier_eV": null, "work_function_of_slab_underside_eV": 4.207, "vacuum_level_change_on_adding_sheet_eV": 0.306, "rigid_work_of_separation_J_per_m2": 0.773, "spacing_between_outer_planes_A": 2.644}, "largest_force_eV_per_A": 0.006, "structure_from_learned_potential": {"cell_A": [[-1.979, 10.285, 0.0], [-7.917, -6.856, 0.0], [0.0, 0.0, 28.696]], "symbols": ["Te", "Pt", "Te", "Te", "Pt", "Te", "Te", "Pt", "Te", "Te", "Pt", "Te", "Te", "Pt", "Te", "Te", "Pt", "Te", "Te", "Pt", "Te", "Al", "Al", "Al", "Al", "Al", "Al", "Al", "Al", "Al", "Al", "Al", "Al", "Al", "Al", "Al", "Al", "Al", "Al", "Al", "Al", "Al", "Al", "Al", "Al", "Al", "Al", "Al", "Al", "Al", "Al", "Al", "Al", "Al", "Al", "Al", "Al", "Al", "Al", "Al", "Al", "Al", "Al", "Al", "Al", "Al", "Al", "Al", "Al", "Al", "Al", "Al", "Al", "Al", "Al", "Al", "Al", "Al", "Al", "Al", "Al", "Al", "Al", "Al", "Al", "Al"], "positions_A": [[-11.737, 1.632, 21.568], [-11.733, 3.957, 20.218], [-9.754, 2.852, 18.801], [-13.776, 5.094, 21.56], [-13.73, 7.405, 20.118], [-11.707, 6.23, 18.798], [-9.757, 5.107, 21.696], [-9.764, 7.393, 20.215], [-7.803, 6.233, 18.798], [-11.773, 8.557, 21.566], [-11.74, 10.802, 20.121], [-9.774, 9.642, 18.634], [-5.757, 5.13, 21.567], [-5.78, 7.399, 20.119], [-3.815, 6.248, 18.503], [-7.759, 8.594, 21.558], [-7.778, 10.822, 20.041], [-5.754, 9.679, 18.638], [-9.714, 11.917, 21.56], [-9.752, 14.256, 20.219], [-7.799, 13.141, 18.638], [-0.002, 0.025, 16.079], [-1.207, 2.633, 16.077], [-2.882, 0.303, 16.049], [-4.586, -2.087, 16.036], [-6.264, -4.483, 16.076], [-2.426, 5.239, 16.043], [-4.128, 2.886, 16.035], [-5.791, 0.53, 15.982], [-7.44, -1.872, 16.048], [-3.629, 7.95, 16.045], [-5.379, 5.555, 16.045], [-7.047, 3.166, 16.047], [-8.66, 0.799, 16.041], [-8.526, 2.461, 13.776], [-7.765, -5.186, 13.776], [-1.522, -0.703, 13.776], [-5.177, 7.208, 13.776], [-6.851, 4.835, 13.776], [-1.066, 4.307, 13.776], [-2.741, 1.934, 13.776], [-4.415, -0.44, 13.776], [-6.09, -2.813, 13.776], [-2.284, 6.944, 13.776], [-3.959, 4.571, 13.776], [-5.633, 2.198, 13.776], [-7.308, -0.176, 13.776], [-7.156, 1.494, 11.528], [-8.374, 4.132, 11.528], [-2.132, 8.615, 11.528], [-3.806, 6.241, 11.528], [-5.481, 3.868, 11.528], [-7.613, -3.516, 11.528], [-1.37, 0.967, 11.528], [-3.045, -1.406, 11.528], [-4.72, -3.78, 11.528], [-8.831, -0.879, 11.528], [-2.588, 3.604, 11.528], [-4.263, 1.231, 11.528], [-5.938, -1.143, 11.528], [-5.786, 0.527, 9.281], [-7.004, 3.164, 9.281], [-8.678, 0.791, 9.281], [-2.436, 5.274, 9.281], [-4.111, 2.901, 9.281], [-6.242, -4.483, 9.281], [0.0, 0.0, 9.281], [-3.654, 7.911, 9.281], [-5.329, 5.538, 9.281], [-7.46, -1.846, 9.281], [-1.218, 2.637, 9.281], [-2.893, 0.264, 9.281], [-4.568, -2.11, 9.281], [-4.415, -0.44, 7.0], [-5.633, 2.198, 7.0], [-7.308, -0.176, 7.0], [-1.066, 4.307, 7.0], [-2.741, 1.934, 7.0], [-6.851, 4.835, 7.0], [-8.526, 2.461, 7.0], [-2.284, 6.944, 7.0], [-3.959, 4.571, 7.0], [-6.09, -2.813, 7.0], [-7.765, -5.186, 7.0], [-1.522, -0.703, 7.0], [-5.177, 7.208, 7.0]]}, "structure_after_dft": {"cell_A": [[-1.979, 10.285, 0.0], [-7.917, -6.856, 0.0], [0.0, 0.0, 28.696]], "symbols": ["Te", "Pt", "Te", "Te", "Pt", "Te", "Te", "Pt", "Te", "Te", "Pt", "Te", "Te", "Pt", "Te", "Te", "Pt", "Te", "Te", "Pt", "Te", "Al", "Al", "Al", "Al", "Al", "Al", "Al", "Al", "Al", "Al", "Al", "Al", "Al", "Al", "Al", "Al", "Al", "Al", "Al", "Al", "Al", "Al", "Al", "Al", "Al", "Al", "Al", "Al", "Al", "Al", "Al", "Al", "Al", "Al", "Al", "Al", "Al", "Al", "Al", "Al", "Al", "Al", "Al", "Al", "Al", "Al", "Al", "Al", "Al", "Al", "Al", "Al", "Al", "Al", "Al", "Al", "Al", "Al", "Al", "Al", "Al", "Al", "Al", "Al", "Al"], "positions_A": [[-11.75, 1.635, 21.505], [-11.737, 3.95, 20.154], [-9.757, 2.839, 18.751], [-13.755, 5.086, 21.507], [-13.727, 7.392, 20.082], [-11.72, 6.225, 18.747], [-9.763, 5.098, 21.6], [-9.769, 7.383, 20.155], [-7.807, 6.231, 18.752], [-11.768, 8.551, 21.505], [-11.744, 10.802, 20.083], [-9.765, 9.653, 18.624], [-5.768, 5.11, 21.507], [-5.793, 7.386, 20.082], [-3.824, 6.242, 18.531], [-7.776, 8.564, 21.507], [-7.783, 10.812, 20.042], [-5.788, 9.675, 18.624], [-9.733, 11.93, 21.509], [-9.759, 14.247, 20.157], [-7.796, 13.11, 18.628], [0.006, 0.007, 16.036], [-1.216, 2.629, 16.036], [-2.877, 0.28, 16.02], [-4.57, -2.102, 16.019], [-6.251, -4.48, 16.036], [-2.425, 5.253, 16.023], [-4.117, 2.895, 16.019], [-5.786, 0.528, 15.981], [-7.455, -1.869, 16.02], [-3.641, 7.933, 16.023], [-5.355, 5.538, 16.023], [-7.026, 3.172, 16.02], [-8.671, 0.79, 16.02], [-8.526, 2.461, 13.772], [-7.765, -5.186, 13.772], [-1.522, -0.703, 13.772], [-5.177, 7.208, 13.772], [-6.851, 4.835, 13.772], [-1.066, 4.307, 13.772], [-2.741, 1.934, 13.772], [-4.415, -0.44, 13.772], [-6.09, -2.813, 13.772], [-2.284, 6.944, 13.772], [-3.959, 4.571, 13.772], [-5.633, 2.198, 13.772], [-7.308, -0.176, 13.772], [-7.156, 1.494, 11.529], [-8.374, 4.132, 11.529], [-2.132, 8.615, 11.529], [-3.806, 6.241, 11.529], [-5.481, 3.868, 11.529], [-7.613, -3.516, 11.529], [-1.37, 0.967, 11.529], [-3.045, -1.406, 11.529], [-4.72, -3.78, 11.529], [-8.831, -0.879, 11.529], [-2.588, 3.604, 11.529], [-4.263, 1.231, 11.529], [-5.938, -1.143, 11.529], [-5.786, 0.527, 9.309], [-7.004, 3.164, 9.309], [-8.678, 0.791, 9.309], [-2.436, 5.274, 9.309], [-4.111, 2.901, 9.309], [-6.242, -4.483, 9.309], [0.0, 0.0, 9.309], [-3.654, 7.911, 9.309], [-5.329, 5.538, 9.309], [-7.46, -1.846, 9.309], [-1.218, 2.637, 9.309], [-2.893, 0.264, 9.309], [-4.568, -2.11, 9.309], [-4.415, -0.44, 7.057], [-5.633, 2.198, 7.057], [-7.308, -0.176, 7.057], [-1.066, 4.307, 7.057], [-2.741, 1.934, 7.057], [-6.851, 4.835, 7.057], [-8.526, 2.461, 7.057], [-2.284, 6.944, 7.057], [-3.959, 4.571, 7.057], [-6.09, -2.813, 7.057], [-7.765, -5.186, 7.057], [-1.522, -0.703, 7.057], [-5.177, 7.208, 7.057]]}}], "notes_on_the_results": {"why_null": "Values of electron_barrier_eV and hole_barrier_eV that aren't known to be sound are left out."}, "run_times": ["starting structure from the learned potential PET-MAD, 2 runs (73 to 86 atoms): 45 to 49 s each on 16 vCPUs (AMD EPYC).", "r²SCAN+rVV10 relaxation in our DFT code, 2 runs (73 to 86 atoms): 154 to 170 s each on 16 vCPUs (AMD EPYC).", "r²SCAN+rVV10 single point in our DFT code, 2 runs (73 to 86 atoms): 75 to 81 s each on 60 vCPUs (AMD EPYC).", "r²SCAN+rVV10 single points on the whole and its two parts in our DFT code, 2 runs (73 to 86 atoms): 79 to 89 s each on 16 vCPUs (AMD EPYC).", "single point in r²SCAN+rVV10, in our DFT code, 2 runs (52 to 65 atoms): 14 to 52 s each on 16 vCPUs (AMD EPYC, Intel Xeon)."]}